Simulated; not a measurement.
{"formula": "K2CrNp2S6", "space_group": "C2/m", "property": "relaxed structure and formation energy", "method": {"name": "r²SCAN+rVV10", "program": "dft", "known_error": "On compounds of Pa to Cm in our tests, with or without rVV10, it missed over 50 measured formation enthalpies by 0.07 to 0.08 eV per atom and 147 volumes by 2.2% on average."}, "notes": ["A learned potential took the relaxation's first steps, and DFT finished it. No distortion of lower symmetry was looked for, except any that an order of spins or orbitals brings, so the crystal may be unstable against one.", "The values with spin–orbit coupling rest on a further run, with no atom moved and the spins started along c. All the others leave it out. With Pa to Cm we haven't tested the coupling's effect on the formation energy against measurement, and it can differ much between functionals and between programs.", "The hull is built from a list of measured and predicted phases of these elements, in the same method. Most of those were relaxed by a learned potential and then loosely by DFT, which in a few left the potential's cell as it was.", "In our tests the cohesive energies of 22 transition metals missed by 0.4 eV per atom on average, and a compound carries its elements' errors in proportion.", "In our tests the cohesive energies of Th to Cm missed by up to 1 eV per atom.", "A label such as S1 counts that element's sites, in the structure's order.", "The formation energy is relative to bcc K, antiferromagnetic bcc Cr, α-Np and orthorhombic S₈.", "Our list of phases has no other structure of this formula, so none was compared.", "A partly filled 5f shell has several states in r²SCAN, and a calculation can end in one that is up to 0.1 eV per atom above the lowest, with another gap and another ranking of the magnetic orders.", "The moments on neptunium are the spins alone, without the orbital moment, which opposes the spin and is usually as large or larger. The real moments on neptunium, and their order, may be quite different, or they may vanish.", "Neptunium has no stable isotope, so this crystal is radioactive.", "Its two gaps alone don't show whether spin–orbit coupling has inverted the bands.", "With spin–orbit coupling a gap in r²SCAN+rVV10 is usually too narrow, unless the bands are inverted, so it needn't be nearer the real one than the gap without.", "r²SCAN+rVV10 can choose the wrong magnetic order, or give one to a crystal that really has none."], "caution": "Some of these results are doubtful; see the notes after them.", "structure": {"cell": {"a": 6.767, "b": 11.53, "c": 7.749, "beta": 107.34}, "sites": [["K", "4g", 0, 0.1718, 0], ["Cr", "2c", 0, 0, 0.5], ["Np", "4h", 0, 0.3336, 0.5], ["S", "4i", 0.2345, 0, 0.3084], ["S", "8j", 0.2201, 0.1527, 0.6935]], "relaxed_in": "r²SCAN+rVV10", "before_relaxation": {"source": "a calculated one from the Alexandria database", "space_group": "C2/m", "cell": {"a": 6.74, "b": 11.539, "c": 7.843, "beta": 106.58}, "sites": [["K", "4g", 0, 0.1682, 0], ["Cr", "2c", 0, 0, 0.5], ["Np", "4h", 0, 0.3336, 0.5], ["S", "4i", 0.2453, 0, 0.3129], ["S", "8j", 0.2215, 0.1577, 0.6893]]}}, "values": {"formation_energy_eV_per_atom": -1.636, "energy_above_hull_meV_per_atom": 70, "cohesive_energy_eV_per_atom": 4.72, "band_gap_eV": 0.42, "gap_is_direct": false, "least_direct_gap_eV": 0.47, "density_g_per_cm3": 4.58, "volume_Å3_per_atom": 26.23, "magnetic_order": "ferromagnetic", "kind_of_order_is_decided_in_this_method": false, "net_moment_μB_per_formula_unit": 10.0, "formation_energy_with_spin_orbit_eV_per_atom": -1.619, "band_gap_with_spin_orbit_eV": 0.24, "dimensions_of_bonding": 3, "is_polar": false, "nearest_neighbours_Å": {"Cr–S": 2.47, "Np–S": 2.74, "K–S": 3.15}, "neighbours": {"K": "6 S (2 at 3.15, 2 at 3.16 and 2 at 3.26 Å)", "Cr": "6 S (2 at 2.47 and 4 at 2.50 Å) [CrS₆ octahedron]", "Np": "6 S (4 at 2.74 and 2 at 2.75 Å) [NpS₆ octahedron, angles 79 to 96°]", "S1": "1 Cr at 2.47 Å, 2 Np at 2.74 Å and 2 K at 3.15 Å", "S2": "1 Cr at 2.50 Å, 2 Np at 2.74 and 2.75 Å and 2 K at 3.16 and 3.26 Å"}, "shortest_distances_of_other_pairs_Å": {"K–K": 3.83, "Np–Np": 3.84, "Cr–Np": 3.85}, "lowest_mixture_of_other_formulas": [{"formula": "K2NpS3", "space_group": "C2/m", "share_of_atoms": 0.364, "formation_energy_eV_per_atom": -1.769, "structure_is_from": "Alexandria"}, {"formula": "KCr3S5", "space_group": "C2/m", "share_of_atoms": 0.273, "formation_energy_eV_per_atom": -1.195, "structure_is_from": "the Materials Project"}, {"formula": "Np3S5", "space_group": "Pnma", "share_of_atoms": 0.242, "formation_energy_eV_per_atom": -2.07, "structure_is_from": "the Materials Project"}, {"formula": "KNpS2", "space_group": "R-3m", "share_of_atoms": 0.121, "formation_energy_eV_per_atom": -1.941, "structure_is_from": "Alexandria"}], "energy_above_that_mixture_meV_per_atom": 70}, "notes_on_the_results": {"notes": ["Through its 6 S, Cr shares edges with 6 Np. Through its 6 S, Np shares edges with 3 Cr and 3 Np. That count leaves out K.", "The magnetic order is undecided, since an order that lay near or below parallel spins in rougher runs has no final run on this structure.", "Relaxing the crystal in its magnetic order failed or led to another order, so its structure is not its own minimum.", "A distortion to a lower symmetry shifts atoms by up to 0.07 Å, which is averaged out in the structure that is given. Before that averaging, half of Np has 6 S (2 at 2.69, 2 at 2.70 and 2 at 2.71 Å) and half has 6 S (2 at 2.78 and 4 at 2.79 Å).", "The band gap is indirect, from a point near k = (0.54, 0.04, −0.48) to the zone-boundary point k = (0, 1, 0.5). Both edges of the gap belong to the majority spin. The least direct gap within one spin lies at the zone-boundary point k = (0.5, 0.5, −0.5). r²SCAN puts the filled 5f levels of neptunium too high and the empty ones too low, so the real gap may be much wider than r²SCAN's. Here k is in the reciprocal axes of the conventional cell."]}, "run_times": {"relaxation_and_ground_state": ["The learned potential PET-OMat, first guess at the structure, which DFT may not use (11 atoms): 16 s on 4 vCPUs (Intel Xeon).", "r²SCAN+rVV10 single point (11 atoms, 32 k-points, spin-polarised): 2.8 min on 4 vCPUs (Intel Xeon).", "r²SCAN+rVV10 single point, 22 runs (spin-polarised): from 49 s (22 atoms, 80 k-points, light settings) to 7.0 min (11 atoms, 360 k-points) on 16 vCPUs, summing to 52 min.", "r²SCAN+rVV10 single point (22 atoms, 180 k-points, spin-polarised): 5.6 min on 32 vCPUs (Intel Xeon).", "r²SCAN+rVV10 relaxation, 5 runs (11 atoms, spin-polarised): from 6.7 min (180 k-points, 6 steps) to 15 min (360 k-points, 6 steps) on 16 vCPUs (Intel Xeon), summing to 53 min.", "r²SCAN+rVV10 relaxation (11 atoms, 180 k-points, spin-polarised, 7 steps): 12 min on 32 vCPUs (Intel Xeon).", "r²SCAN+rVV10 relaxation, with its SCF unconverged, 2 runs (11 atoms, spin-polarised): 2.6 min (63 k-points) and 4.9 min (180 k-points) on 16 vCPUs.", "r²SCAN+rVV10 single point with band energies, 3 runs (11 atoms, spin-polarised): from 1.8 min (45 k-points, bands at 18 k-points) to 8.7 min (360 k-points, bands at 151 k-points) on 16 vCPUs, summing to 14 min.", "r²SCAN+rVV10+SOC single point with band energies, 2 runs (11 atoms, 45 k-points): 8.4 min (bands at 18 k-points) and 12 min (with a search for the band edges over many further k-points) on 16 vCPUs (Intel Xeon).", "Together these used 48 vCPU-hours."]}}